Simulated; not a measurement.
{"series": "Ions by the loss of Et from MEt3, in the gas", "what_changes": "the central atom, M", "about": "These values are gathered from the members' own records, and the series may have further members that aren't given here. A pair of members is compared in the methods that have both. The methods disagree on it if two put it in opposite orders, each by more than any stated margin, and it's otherwise too close to tell if one is within that margin. Signs are counted likewise. A percentage is null where the mean size is within the margin. Agreement between methods doesn't show that they're right.", "quantities": [{"quantity": "the threshold at 0 K of dissociative attachment, with the electron on what is lost, in eV", "methods_and_checks": ["A threshold is the least energy that an electron has to bring for the parts at rest, with no barrier or resonance calculated, and a negative one means that the step gives out energy. Single points in PySCF, in a triple-zeta basis with diffuse functions (quadruple zeta for CCSD(T)), on ωB97X-D3(BJ) structures, with a shared spin–orbit shift and, unless the value is vertical, zero-point energy. A member may never have been made. Each ion has the lowest form that any start reached. Other isomers weren't searched for, and may lie lower. Thresholds of attachment aren't checked against measurements."], "members": [{"member": "e⁻ + ScEt3 → ScEt2 + C2H5⁻", "note": "ScEt3 has 3 further Sc–C contacts at a bonding distance (2.54, 2.55, 2.56 Å) and 3 further Sc–H contacts at a bonding distance (2.23, 2.24, 2.25 Å).", "ωB97M-V": 3.16, "PBE0-D3(BJ)": 3.15, "r²SCAN-D4": 3.19, "B2GP-PLYP-D3(BJ)": 3.24, "CCSD(T)": 3.29}, {"member": "e⁻ + LaEt3 → LaEt2 + C2H5⁻", "note": "LaEt3 has 3 further La–C contacts at a bonding distance (2.90 Å) and 3 further La–H contacts at a bonding distance (2.45 Å). LaEt2 has 2 further La–C contacts at a bonding distance (2.89 Å) and 2 further La–H contacts at a bonding distance (2.51 Å).", "ωB97M-V": 3.04, "PBE0-D3(BJ)": 2.99, "r²SCAN-D4": 2.92, "B2GP-PLYP-D3(BJ)": 3.02, "CCSD(T)": 2.91}, {"member": "e⁻ + BEt3 → BEt2 + C2H5⁻", "ωB97M-V": 4.56, "PBE0-D3(BJ)": 4.48, "r²SCAN-D4": 4.33, "B2GP-PLYP-D3(BJ)": 4.49, "CCSD(T)": 4.48}, {"member": "e⁻ + AlEt3 → AlEt2 + C2H5⁻", "ωB97M-V": 3.6, "PBE0-D3(BJ)": 3.47, "r²SCAN-D4": 3.4, "B2GP-PLYP-D3(BJ)": 3.54, "CCSD(T)": 3.51}, {"member": "e⁻ + GaEt3 → GaEt2 + C2H5⁻", "ωB97M-V": 3.24, "PBE0-D3(BJ)": 3.24, "r²SCAN-D4": 3.15, "B2GP-PLYP-D3(BJ)": 3.3, "CCSD(T)": 3.28}, {"member": "e⁻ + InEt3 → InEt2 + C2H5⁻", "ωB97M-V": 2.71, "PBE0-D3(BJ)": 2.69, "r²SCAN-D4": 2.56, "B2GP-PLYP-D3(BJ)": 2.73, "CCSD(T)": 2.7}, {"member": "e⁻ + SiEt3 → SiEt2 + C2H5⁻", "ωB97M-V": 2.64, "PBE0-D3(BJ)": 3.01, "r²SCAN-D4": 3.02, "B2GP-PLYP-D3(BJ)": 2.86, "CCSD(T)": 2.72}, {"member": "e⁻ + GeEt3 → GeEt2 + C2H5⁻", "ωB97M-V": 2.12, "PBE0-D3(BJ)": 2.35, "r²SCAN-D4": 2.34, "B2GP-PLYP-D3(BJ)": 2.28, "CCSD(T)": 2.19}, {"member": "e⁻ + SnEt3 → SnEt2 + C2H5⁻", "ωB97M-V": 1.77, "PBE0-D3(BJ)": 1.91, "r²SCAN-D4": 1.89, "B2GP-PLYP-D3(BJ)": 1.81, "CCSD(T)": 1.77}, {"member": "e⁻ + PEt3 → PEt2 + C2H5⁻", "ωB97M-V": 3.28, "PBE0-D3(BJ)": 3.27, "r²SCAN-D4": 3.11, "B2GP-PLYP-D3(BJ)": 3.26, "CCSD(T)": 3.25}, {"member": "e⁻ + AsEt3 → AsEt2 + C2H5⁻", "ωB97M-V": 2.87, "PBE0-D3(BJ)": 2.94, "r²SCAN-D4": 2.82, "B2GP-PLYP-D3(BJ)": 2.93, "CCSD(T)": 2.89}, {"member": "e⁻ + SbEt3 → SbEt2 + C2H5⁻", "ωB97M-V": 2.61, "PBE0-D3(BJ)": 2.68, "r²SCAN-D4": 2.56, "B2GP-PLYP-D3(BJ)": 2.67, "CCSD(T)": 2.6}], "agreement": {"margin": 0.05, "all methods": {"on_each_member's_sign": {"agree": 12, "disagree": 0}, "on_each_pair's_order": {"agree": 57, "disagree": 4, "too_close_to_tell": 5}}, "PBE0-D3(BJ) against ωB97M-V": {"on_each_member's_sign": {"agree": 12, "disagree": 0}, "on_each_pair's_order": {"agree": 59, "disagree": 2, "too_close_to_tell": 5}, "mean_difference": 0.0483, "mean_absolute_difference_as_percent_of_the_mean_size": 3.3, "mean_absolute_difference_in_changes_between_members_as_percent_of_their_mean_size": 19.4}, "r²SCAN-D4 against ωB97M-V": {"on_each_member's_sign": {"agree": 12, "disagree": 0}, "on_each_pair's_order": {"agree": 58, "disagree": 4, "too_close_to_tell": 4}, "mean_difference": -0.0258, "mean_absolute_difference_as_percent_of_the_mean_size": 5.1, "mean_absolute_difference_in_changes_between_members_as_percent_of_their_mean_size": 25.7}, "B2GP-PLYP-D3(BJ) against ωB97M-V": {"on_each_member's_sign": {"agree": 12, "disagree": 0}, "on_each_pair's_order": {"agree": 62, "disagree": 1, "too_close_to_tell": 3}, "mean_difference": 0.0442, "mean_absolute_difference_as_percent_of_the_mean_size": 2.4, "mean_absolute_difference_in_changes_between_members_as_percent_of_their_mean_size": 12.0}, "CCSD(T) against ωB97M-V": {"on_each_member's_sign": {"agree": 12, "disagree": 0}, "on_each_pair's_order": {"agree": 60, "disagree": 0, "too_close_to_tell": 6}, "mean_difference": -0.000833, "mean_absolute_difference_as_percent_of_the_mean_size": 1.9, "mean_absolute_difference_in_changes_between_members_as_percent_of_their_mean_size": 11.1}}}, {"quantity": "the threshold at 0 K of dissociative ionisation, in eV", "methods_and_checks": ["A threshold is the least energy that an electron has to bring for the parts at rest, with no barrier or resonance calculated, and a negative one means that the step gives out energy. Single points in PySCF, in a triple-zeta basis with diffuse functions (quadruple zeta for CCSD(T)), on ωB97X-D3(BJ) structures, with a shared spin–orbit shift and, unless the value is vertical, zero-point energy. A member may never have been made. Each ion has the lowest form that any start reached. Other isomers weren't searched for, and may lie lower. The check that follows covers only the members that are marked as within it. On 16 measured thresholds of dissociative ionisation (of halomethanes, three hydrides and three carbonyls), ωB97M-V is off by a mean of 0.25 eV (2.1%), which passes the limit of 3% that was set beforehand, as do its trends."], "members": [{"member": "e⁻ + ScEt3 → ScEt2⁺ (rearranged) + C2H5 + 2 e⁻", "note": "ScEt3 has 3 further Sc–C contacts at a bonding distance (2.54, 2.55, 2.56 Å) and 3 further Sc–H contacts at a bonding distance (2.23, 2.24, 2.25 Å). ScEt2⁺ has 2 new Sc–C contacts at a bonding distance (2.35 Å). So this value isn't comparable with an intact ion's.", "ωB97M-V": 8.17, "PBE0-D3(BJ)": 8.03, "r²SCAN-D4": 7.9, "B2GP-PLYP-D3(BJ)": 8.18, "CCSD(T)": 8.32}, {"member": "e⁻ + LaEt3 → LaEt2⁺ + C2H5 + 2 e⁻", "note": "LaEt3 has 3 further La–C contacts at a bonding distance (2.90 Å) and 3 further La–H contacts at a bonding distance (2.45 Å).", "ωB97M-V": 7.35, "PBE0-D3(BJ)": 7.23, "r²SCAN-D4": 7.12, "B2GP-PLYP-D3(BJ)": 7.33, "CCSD(T)": 7.35}, {"member": "e⁻ + BEt3 → BEt2⁺ + C2H5 + 2 e⁻", "ωB97M-V": 10.06, "PBE0-D3(BJ)": 10.01, "r²SCAN-D4": 9.85, "B2GP-PLYP-D3(BJ)": 9.99, "CCSD(T)": 10.19}, {"member": "e⁻ + AlEt3 → AlEt2⁺ + C2H5 + 2 e⁻", "ωB97M-V": 9.26, "PBE0-D3(BJ)": 9.16, "r²SCAN-D4": 9.11, "B2GP-PLYP-D3(BJ)": 9.18, "CCSD(T)": 9.36}, {"member": "e⁻ + GaEt3 → GaEt2⁺ + C2H5 + 2 e⁻", "ωB97M-V": 8.75, "PBE0-D3(BJ)": 8.61, "r²SCAN-D4": 8.56, "B2GP-PLYP-D3(BJ)": 8.68, "CCSD(T)": 8.88}, {"member": "e⁻ + InEt3 → InEt2⁺ + C2H5 + 2 e⁻", "ωB97M-V": 8.15, "PBE0-D3(BJ)": 7.95, "r²SCAN-D4": 7.85, "B2GP-PLYP-D3(BJ)": 8.01, "CCSD(T)": 8.18}, {"member": "e⁻ + SiEt3 → SiEt2⁺ + C2H5 + 2 e⁻", "ωB97M-V": 9.93, "PBE0-D3(BJ)": 9.92, "r²SCAN-D4": 9.8, "B2GP-PLYP-D3(BJ)": 9.98, "CCSD(T)": 10.14}, {"member": "e⁻ + GeEt3 → GeEt2⁺ + C2H5 + 2 e⁻", "ωB97M-V": 9.45, "PBE0-D3(BJ)": 9.39, "r²SCAN-D4": 9.31, "B2GP-PLYP-D3(BJ)": 9.47, "CCSD(T)": 9.66}, {"member": "e⁻ + SnEt3 → SnEt2⁺ + C2H5 + 2 e⁻", "ωB97M-V": 8.9, "PBE0-D3(BJ)": 8.77, "r²SCAN-D4": 8.67, "B2GP-PLYP-D3(BJ)": 8.82, "CCSD(T)": 9.02}, {"member": "e⁻ + PEt3 → PEt2⁺ + C2H5 + 2 e⁻", "ωB97M-V": 10.31, "PBE0-D3(BJ)": 10.26, "r²SCAN-D4": 10.13, "B2GP-PLYP-D3(BJ)": 10.36, "CCSD(T)": 10.49}, {"member": "e⁻ + AsEt3 → AsEt2⁺ + C2H5 + 2 e⁻", "ωB97M-V": 9.98, "PBE0-D3(BJ)": 9.92, "r²SCAN-D4": 9.82, "B2GP-PLYP-D3(BJ)": 10.02, "CCSD(T)": 10.13}, {"member": "e⁻ + SbEt3 → SbEt2⁺ + C2H5 + 2 e⁻", "ωB97M-V": 9.6, "PBE0-D3(BJ)": 9.51, "r²SCAN-D4": 9.4, "B2GP-PLYP-D3(BJ)": 9.58, "CCSD(T)": 9.67}], "agreement": {"margin": 0.05, "all methods": {"on_each_member's_sign": {"agree": 12, "disagree": 0}, "on_each_pair's_order": {"agree": 61, "disagree": 0, "too_close_to_tell": 5}}, "PBE0-D3(BJ) against ωB97M-V": {"on_each_member's_sign": {"agree": 12, "disagree": 0}, "on_each_pair's_order": {"agree": 64, "disagree": 0, "too_close_to_tell": 2}, "mean_difference": -0.0958, "mean_absolute_difference_as_percent_of_the_mean_size": 1.0, "mean_absolute_difference_in_changes_between_members_as_percent_of_their_mean_size": 5.8}, "r²SCAN-D4 against ωB97M-V": {"on_each_member's_sign": {"agree": 12, "disagree": 0}, "on_each_pair's_order": {"agree": 62, "disagree": 0, "too_close_to_tell": 4}, "mean_difference": -0.199, "mean_absolute_difference_as_percent_of_the_mean_size": 2.2, "mean_absolute_difference_in_changes_between_members_as_percent_of_their_mean_size": 5.7}, "B2GP-PLYP-D3(BJ) against ωB97M-V": {"on_each_member's_sign": {"agree": 12, "disagree": 0}, "on_each_pair's_order": {"agree": 62, "disagree": 0, "too_close_to_tell": 4}, "mean_difference": -0.0258, "mean_absolute_difference_as_percent_of_the_mean_size": 0.6, "mean_absolute_difference_in_changes_between_members_as_percent_of_their_mean_size": 6.8}, "CCSD(T) against ωB97M-V": {"on_each_member's_sign": {"agree": 12, "disagree": 0}, "on_each_pair's_order": {"agree": 62, "disagree": 0, "too_close_to_tell": 4}, "mean_difference": 0.123, "mean_absolute_difference_as_percent_of_the_mean_size": 1.3, "mean_absolute_difference_in_changes_between_members_as_percent_of_their_mean_size": 7.1}}}, {"quantity": "the threshold at 0 K of dissociative attachment, with the electron on what remains, in eV", "methods_and_checks": ["A threshold is the least energy that an electron has to bring for the parts at rest, with no barrier or resonance calculated, and a negative one means that the step gives out energy. Single points in PySCF, in a triple-zeta basis with diffuse functions (quadruple zeta for CCSD(T)), on ωB97X-D3(BJ) structures, with a shared spin–orbit shift and, unless the value is vertical, zero-point energy. A member may never have been made. Each ion has the lowest form that any start reached. Other isomers weren't searched for, and may lie lower. Thresholds of attachment aren't checked against measurements."], "members": [{"member": "e⁻ + ScEt3 → ScEt2⁻ + C2H5", "note": "ScEt3 has 3 further Sc–C contacts at a bonding distance (2.54, 2.55, 2.56 Å) and 3 further Sc–H contacts at a bonding distance (2.23, 2.24, 2.25 Å). In the reference determinant of CCSD(T), ScEt2⁻ is a mixture of spins (⟨S²⟩ is 0.40, against 0.00 for a pure singlet), which makes CCSD(T) less sure.", "ωB97M-V": 2.16, "PBE0-D3(BJ)": 2.1, "r²SCAN-D4": 2.02, "B2GP-PLYP-D3(BJ)": 2.12, "CCSD(T)": 2.11}, {"member": "e⁻ + LaEt3 → LaEt2⁻ (rearranged) + C2H5", "note": "LaEt3 has 3 further La–C contacts at a bonding distance (2.90 Å) and 3 further La–H contacts at a bonding distance (2.45 Å). LaEt2⁻ has 1 stretched or broken La–H bond (3.63 Å). So this value isn't comparable with an intact ion's.", "ωB97M-V": 2.2, "PBE0-D3(BJ)": 2.1, "r²SCAN-D4": 1.95, "B2GP-PLYP-D3(BJ)": 2.08, "CCSD(T)": 1.9}, {"member": "e⁻ + BEt3 → BEt2⁻ + C2H5", "ωB97M-V": 4.04, "PBE0-D3(BJ)": 3.98, "r²SCAN-D4": 3.81, "B2GP-PLYP-D3(BJ)": 3.97, "CCSD(T)": 3.89}, {"member": "e⁻ + AlEt3 → AlEt2⁻ + C2H5", "ωB97M-V": 2.32, "PBE0-D3(BJ)": 2.21, "r²SCAN-D4": 2.12, "B2GP-PLYP-D3(BJ)": 2.3, "CCSD(T)": 2.21}, {"member": "e⁻ + GaEt3 → GaEt2⁻ + C2H5", "ωB97M-V": 1.94, "PBE0-D3(BJ)": 1.91, "r²SCAN-D4": 1.75, "B2GP-PLYP-D3(BJ)": 1.96, "CCSD(T)": 1.94}, {"member": "e⁻ + InEt3 → InEt2⁻ + C2H5", "ωB97M-V": 1.19, "PBE0-D3(BJ)": 1.12, "r²SCAN-D4": 0.92, "B2GP-PLYP-D3(BJ)": 1.13, "CCSD(T)": 1.13}, {"member": "e⁻ + SiEt3 → SiEt2⁻ + C2H5", "ωB97M-V": 1.96, "PBE0-D3(BJ)": 1.97, "r²SCAN-D4": 1.81, "B2GP-PLYP-D3(BJ)": 2.01, "CCSD(T)": 1.94}, {"member": "e⁻ + GeEt3 → GeEt2⁻ + C2H5", "ωB97M-V": 1.31, "PBE0-D3(BJ)": 1.29, "r²SCAN-D4": 1.1, "B2GP-PLYP-D3(BJ)": 1.35, "CCSD(T)": 1.32}, {"member": "e⁻ + SnEt3 → SnEt2⁻ + C2H5", "ωB97M-V": 0.73, "PBE0-D3(BJ)": 0.66, "r²SCAN-D4": 0.48, "B2GP-PLYP-D3(BJ)": 0.67, "CCSD(T)": 0.69}, {"member": "e⁻ + PEt3 → PEt2⁻ + C2H5", "ωB97M-V": 2.26, "PBE0-D3(BJ)": 2.23, "r²SCAN-D4": 2.03, "B2GP-PLYP-D3(BJ)": 2.23, "CCSD(T)": 2.21}, {"member": "e⁻ + AsEt3 → AsEt2⁻ + C2H5", "ωB97M-V": 1.83, "PBE0-D3(BJ)": 1.82, "r²SCAN-D4": 1.64, "B2GP-PLYP-D3(BJ)": 1.83, "CCSD(T)": 1.78}, {"member": "e⁻ + SbEt3 → SbEt2⁻ + C2H5", "ωB97M-V": 1.39, "PBE0-D3(BJ)": 1.37, "r²SCAN-D4": 1.2, "B2GP-PLYP-D3(BJ)": 1.39, "CCSD(T)": 1.34}], "agreement": {"margin": 0.05, "all methods": {"on_each_member's_sign": {"agree": 12, "disagree": 0}, "on_each_pair's_order": {"agree": 59, "disagree": 0, "too_close_to_tell": 7}}, "PBE0-D3(BJ) against ωB97M-V": {"on_each_member's_sign": {"agree": 12, "disagree": 0}, "on_each_pair's_order": {"agree": 63, "disagree": 0, "too_close_to_tell": 3}, "mean_difference": -0.0475, "mean_absolute_difference_as_percent_of_the_mean_size": 2.5, "mean_absolute_difference_in_changes_between_members_as_percent_of_their_mean_size": 4.9}, "r²SCAN-D4 against ωB97M-V": {"on_each_member's_sign": {"agree": 12, "disagree": 0}, "on_each_pair's_order": {"agree": 63, "disagree": 0, "too_close_to_tell": 3}, "mean_difference": -0.208, "mean_absolute_difference_as_percent_of_the_mean_size": 10.7, "mean_absolute_difference_in_changes_between_members_as_percent_of_their_mean_size": 5.3}, "B2GP-PLYP-D3(BJ) against ωB97M-V": {"on_each_member's_sign": {"agree": 12, "disagree": 0}, "on_each_pair's_order": {"agree": 63, "disagree": 0, "too_close_to_tell": 3}, "mean_difference": -0.0242, "mean_absolute_difference_as_percent_of_the_mean_size": 2.2, "mean_absolute_difference_in_changes_between_members_as_percent_of_their_mean_size": 6.6}, "CCSD(T) against ωB97M-V": {"on_each_member's_sign": {"agree": 12, "disagree": 0}, "on_each_pair's_order": {"agree": 60, "disagree": 0, "too_close_to_tell": 6}, "mean_difference": -0.0725, "mean_absolute_difference_as_percent_of_the_mean_size": 3.8, "mean_absolute_difference_in_changes_between_members_as_percent_of_their_mean_size": 9.4}}}]}